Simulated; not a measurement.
{"material": "amorphous Ag₁₃P₉Te₇₃Se₅", "nominal_atomic_percent": {"Ag": 13.0, "P": 9.0, "Se": 5.0, "Te": 73.0}, "how_its_cells_were_made": "The learned potential PET-MAD-S 1.6 cooled 6 melts of about 100 atoms (starting temperature 1200 to 1300 K) at 13 to 14 K/ps, under 1 GPa and with its pressure corrected to DFT's, to 45% of their starting temperature, and then to 300 K in a few ps. VASP, in r²SCAN+rVV10 without spin, then relaxed each glass's atoms and volume at 0 K. The melts were cooled under a load, which was chosen to bring six trial glasses near their measured densities. So fast a quench leaves more disorder than a real glass has, and the composition may really crystallise or unmix.", "cell": "Number 1 of 6. One cell's values scatter about the glass's.", "atoms_in_the_cell": {"Ag": 13, "P": 9, "Se": 5, "Te": 73}, "structure": {"method": "A learned potential's quench, last relaxed in r²SCAN+rVV10 by our DFT code.", "cubic_cell_side_angstrom": 14.659, "positions_angstrom": {"Ag": [[3.2, 1.77, 10.77], [10.35, 3.65, 8.98], [0.12, 9.23, 13.36], [11.98, 14.15, 8.62], [5.25, 4.9, 8.84], [11.37, 8.38, 7.47], [3.33, 12.31, 11.25], [14.16, 3.31, 0.53], [2.0, 0.6, 14.4], [12.4, 11.73, 4.78], [1.5, 10.33, 4.86], [1.79, 13.09, 3.87], [2.39, 3.21, 0.88]], "P": [[11.37, 4.63, 4.82], [7.92, 5.28, 6.68], [4.42, 9.22, 14.43], [8.22, 5.69, 13.35], [11.3, 6.55, 3.7], [6.3, 6.81, 13.84], [7.65, 8.05, 0.42], [12.67, 5.94, 2.05], [6.64, 8.11, 12.02]], "Se": [[7.84, 4.89, 11.29], [11.92, 3.83, 1.82], [7.49, 3.61, 8.11], [5.33, 9.96, 12.47], [9.84, 11.53, 5.18]], "Te": [[2.35, 6.18, 3.76], [5.71, 1.1, 13.1], [8.4, 8.28, 4.33], [5.05, 0.73, 2.39], [6.19, 9.81, 1.52], [8.28, 13.06, 11.07], [13.51, 1.99, 12.78], [10.47, 5.96, 10.65], [8.83, 4.11, 4.56], [5.61, 11.75, 5.12], [0.95, 5.72, 0.65], [5.65, 0.8, 9.85], [12.41, 9.37, 11.63], [10.64, 3.08, 13.74], [13.73, 1.52, 3.64], [4.39, 4.19, 11.91], [14.62, 8.88, 1.57], [8.86, 9.1, 12.75], [9.88, 1.34, 3.38], [14.4, 3.55, 5.43], [10.81, 9.83, 1.3], [11.01, 1.72, 7.09], [11.25, 11.62, 13.82], [10.98, 14.3, 11.31], [0.82, 5.11, 8.96], [9.55, 2.09, 11.3], [7.71, 0.34, 4.75], [5.74, 3.28, 3.37], [2.7, 10.98, 0.17], [13.96, 12.21, 13.7], [0.33, 7.85, 5.65], [11.94, 11.32, 7.67], [11.62, 7.02, 14.62], [2.87, 3.35, 8.35], [2.62, 8.68, 2.53], [11.48, 5.46, 7.14], [6.88, 9.66, 7.76], [13.31, 11.59, 10.06], [5.52, 12.71, 9.65], [3.09, 6.7, 11.71], [8.2, 6.36, 2.3], [13.91, 0.12, 0.26], [2.02, 9.81, 11.34], [4.77, 7.58, 9.64], [9.08, 14.51, 7.22], [1.36, 14.36, 10.82], [13.45, 3.19, 9.84], [4.31, 5.03, 1.82], [2.25, 1.15, 2.67], [8.08, 3.75, 0.26], [9.15, 11.88, 2.8], [3.3, 11.31, 6.75], [4.0, 13.47, 13.75], [14.53, 0.82, 8.77], [14.02, 6.34, 13.14], [2.42, 2.62, 5.53], [1.81, 3.1, 12.77], [12.97, 7.39, 9.71], [0.88, 9.69, 8.83], [7.72, 12.29, 13.71], [14.0, 13.99, 5.31], [14.39, 11.45, 2.89], [12.39, 8.5, 4.86], [7.93, 0.2, 14.59], [2.67, 14.17, 6.45], [10.86, 13.85, 1.78], [2.61, 7.55, 7.82], [8.91, 7.6, 8.75], [5.1, 0.84, 6.92], [4.35, 12.35, 2.75], [5.76, 8.47, 5.27], [8.91, 10.16, 10.03], [5.55, 5.67, 5.83]]}}, "density": {"method": "The volume that VASP's r²SCAN+rVV10 gave after the learned potential's quench.", "known_error": "It was about 4% under the measured density in 32 chalcogenide glasses and films.", "g_per_cm3": 6.0}, "thermal_conductivity": {"method": "Calculated by the harmonic theory of Allen and Feldman, in r²SCAN+rVV10 without spin, by our plane-wave PAW DFT code. That relaxed the cell's atoms again at its volume, to 0.003 eV/Å, and found its force constants by perturbation theory, at 420 eV and Γ. They were interpolated to 4×4×4 wavevectors. The long-ranged forces of the Born charges are left out in this cell, where the filled and empty levels at that k-point, which may be a defect's, lie within 0.5 eV, and the levels there are smeared by 0.05 eV. A mode's diffusivity sums its couplings to the others by the heat flux, and we gave that sum's delta function a Gaussian's standard deviation of 0.28 meV, which is four spacings of the lower half of the modes. The modes have Bose–Einstein statistics, and the structure is frozen at every temperature. Anharmonicity, the long free paths of sound waves, any electrons' heat and a film's interfaces are left out.", "known_error": "It usually reads low, and it failed its check on changes. For about 35 chalcogenide glasses and films at room temperature, it gave a median of about 0.75 of the measured value, and 0.6 to 1.15 for eight in ten. Most bulk selenides read about 0.7, as did Ge₂Sb₂Te₅, the best-measured film, while one laboratory's films and two Te-rich glasses mostly read high. It followed the changes among bulk Ge–Ga–Se glasses, but among like tellurides it did worse than assuming none. Other temperatures are unchecked, and many such glasses soften or crystallise below 600 K.", "at_300_k_w_per_m_k": 0.153, "along_x_y_and_z_at_300_k_w_per_m_k": [0.137, 0.165, 0.159], "by_temperature_w_per_m_k": {"100 K": 0.145, "150 K": 0.15, "200 K": 0.152, "250 K": 0.153, "300 K": 0.153, "400 K": 0.154, "500 K": 0.154, "600 K": 0.154}}, "run_times": ["r²SCAN+rVV10 relaxation, perturbation theory and Allen–Feldman sums in our DFT code (100 atoms): 3,961 s on 16 vCPUs (AMD EPYC)."]}